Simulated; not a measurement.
{"material": "amorphous SiO₂/largely crystalline HfO₂ with an oxide layer of Li, at 3.6×10¹⁴ cations/cm²", "family": "thinner and thicker dipole layers between amorphous silica and largely crystalline hafnia", "design": {"dopant": "Li", "codopant": null, "share": 50, "cations": 4}, "added_cations_1e14_per_cm2": {"Li": 3.63}, "method": "Learned potentials made this structure. NEP89 quenched the two films, and PET-MAD relaxed them, and then, with every mass set to 25 u, melted the middle of the stack at 5000 K, held it at 3200 K for 4.5 ps, cooled it to 1400 K in 9 ps and then to 100 K, and relaxed it. r²SCAN at 500 eV (PAW, Γ point, dipole correction) then relaxed it for up to 12 steps, towards 0.12 eV/Å. Atoms tagged 0 stayed where the potentials put them, and those tagged 2 moved as one body. The undoped stacks' and crystalline oxides' values were calculated beforehand in the DFT code, with the same PAW files. A threshold shift is the vacuum step of a blank, which is the same stack with a layer of HfO₂, less this stack's. The blank's layer has as many cations as this one. What HSE06 adds to the blank is taken from a blank with eight. No cell was tested for whether bonds still join the silica to the hafnia.", "check_against_measurements": "At this dose the method failed its check. With La, Al and Y, mean shifts from the blank were 0.165 V off, where predicting no shift gives 0.166, though the three came out in the measured order. From the stack with no layer, which wasn't the check's zero, they were 0.05 V off. The measured values were interpolated or scaled from other doses, and the other elements and quantities are unchecked at this one. No measured shift was compared for Li.", "limits": "There is no silicon channel, gate metal or fixed charge, and the layer was put at the interface by hand. The potentials have no explicit long-range electrostatics. PET-MAD's energies favour large dipoles more than r²SCAN's do, so it probably exaggerates differences between layers. The slab's free faces can set its gap. The melt's height is fixed by an assumed volume for each oxide, which the added thickness mostly repeats.", "note": "This is one small glass. Its step scatters from glass to glass by 0.6 to 1.2 V, depending on the layer, so only the mean of many is a prediction. A state's shares are as the DFT code divides it among the atoms, and another division would give other shares.", "zero_of_the_shifts": "The blank only adds HfO₂ to HfO₂, which should shift nothing, yet its vacuum step lies 0.21 ± 0.05 V from that of the stack with no layer, for an unknown cause. So the zero of these shifts is unsure by about that much, and those from the blank were mostly more negative than the measured ones.", "threshold_shift_of_all_cells_V": {"mean": -0.721, "standard_error": 0.085, "cells": 127, "mean_from_the_stack_with_no_layer": -0.509}, "r2SCAN": {"vacuum_step_hafnia_less_silica_eV": -0.796, "slab_gap_eV": 4.453, "highest_filled_state_shares": {"O": 0.94, "Si": 0.04, "Hf": 0.01, "Li": 0.01}, "lowest_empty_state_shares": {"O": 0.42, "Si": 0.01, "Hf": 0.57, "Li": 0.01}, "threshold_shift_V": 0.283, "largest_force_left_eV_per_angstrom": 0.054, "dopants": {"Li": {"effective_coordination_number": 2.64, "oxygen_bond_angstrom": 1.927, "share_of_its_oxygens_on_Si": 0.64, "share_of_its_oxygens_on_Hf": 0.55}}, "Si_O_Si_bridges": 45, "oxygens_on_one_Si": 6, "O_O_bonds": 0}, "structure_from_the_learned_potentials": {"cell_angstrom": [10.5, 10.5, 27.0], "elements": "O O O Si O O Si O O Si Si Si O O Si Si O Si O Si O Si Si Si O O Si O Si O O O Si Si O O Si O O Si O O Si O O O O O O O O O O Si O Si Si O O Si O O O O O O O O Si O O O O Hf Hf O O O O O O O O Hf Hf O O Hf O O O Hf O O O O Hf Hf O O O O Hf O Hf O O O Hf O Hf Hf O O O O O Hf Hf Hf O O O Hf Hf O O Hf O Hf O O O Hf O Hf O O O O Hf O Hf O Li Li Li Li O O", "tags": "011011110011110001000010000011011101011110111101000011001110011110001010212112212221211212111111112222111222212212111221122122111222221121122211111111", "positions_angstrom": [[9.99, 1.163, 5.312], [7.28, 1.11, 10.991], [5.05, 0.902, 12.642], [6.334, 0.602, 7.101], [10.289, 8.264, 9.244], [7.906, 6.981, 15.743], [6.539, 2.561, 10.844], [0.573, 9.582, 11.252], [8.33, 4.993, 7.804], [7.31, 4.896, 9.068], [0.125, 1.674, 9.165], [4.45, 8.525, 9.89], [8.319, 9.348, 10.613], [0.229, 2.8, 10.323], [10.016, 8.405, 7.692], [2.273, 7.023, 6.922], [2.165, 5.665, 6.024], [8.536, 6.102, 11.6], [5.89, 4.426, 8.388], [10.462, 2.546, 6.101], [2.137, 4.033, 8.093], [7.879, 7.685, 5.878], [3.037, 4.435, 12.043], [8.198, 4.75, 6.187], [9.816, 9.944, 7.191], [5.176, 10.099, 6.549], [4.969, 8.501, 6.771], [7.59, 0.715, 6.083], [5.139, 2.457, 13.215], [7.595, 6.021, 10.22], [8.616, 7.689, 7.316], [3.75, 3.145, 12.728], [0.31, 4.239, 11.061], [9.824, 8.671, 10.717], [2.608, 6.528, 8.447], [7.486, 3.486, 9.937], [9.007, 10.452, 5.866], [1.436, 4.195, 12.221], [3.266, 4.662, 10.423], [7.901, 0.207, 9.797], [2.847, 0.608, 11.256], [3.49, 7.952, 6.327], [7.252, 7.335, 14.227], [9.582, 7.344, 11.582], [9.269, 0.886, 9.422], [5.033, 2.106, 10.328], [8.546, 9.016, 5.114], [9.399, 4.732, 11.678], [6.987, 0.029, 8.466], [0.841, 7.789, 6.971], [8.214, 6.169, 5.344], [1.482, 3.083, 5.74], [4.905, 7.467, 10.93], [4.449, 0.779, 11.118], [6.249, 7.796, 6.033], [5.566, 3.624, 6.989], [2.256, 5.167, 9.247], [7.621, 6.322, 12.923], [1.324, 0.591, 9.215], [2.477, 4.132, 6.508], [10.492, 2.224, 7.683], [6.329, 3.196, 12.326], [5.108, 9.972, 10.433], [2.824, 8.933, 9.82], [3.711, 5.708, 12.765], [5.664, 2.043, 7.301], [4.088, 3.887, 6.361], [4.992, 8.235, 8.36], [1.884, 10.119, 10.385], [6.736, 4.058, 5.94], [0.793, 5.325, 9.945], [9.41, 3.754, 5.757], [3.539, 0.434, 19.872], [8.983, 0.332, 17.741], [2.126, 5.691, 20.357], [2.296, 2.206, 18.266], [2.889, 7.893, 15.983], [8.747, 2.192, 21.836], [8.749, 9.188, 21.837], [2.265, 5.779, 18.022], [1.011, 0.442, 20.071], [6.262, 3.943, 20.072], [0.69, 9.192, 21.883], [3.558, 6.436, 14.631], [10.043, 0.441, 21.464], [0.141, 7.469, 16.284], [10.007, 5.592, 17.909], [2.128, 9.191, 20.357], [5.481, 2.426, 14.748], [8.748, 5.693, 21.839], [2.153, 3.735, 16.299], [8.791, 3.894, 17.707], [7.583, 2.095, 18.232], [7.82, 0.583, 16.097], [7.593, 5.833, 18.193], [4.891, 5.568, 18.235], [3.762, 7.334, 17.8], [6.367, 1.922, 16.469], [8.791, 7.436, 19.879], [3.497, 9.189, 21.83], [8.791, 0.437, 19.88], [0.689, 2.192, 21.884], [1.204, 9.187, 16.638], [2.64, 9.189, 18.201], [0.883, 5.405, 16.355], [6.263, 0.444, 20.071], [3.538, 3.938, 19.873], [1.01, 3.941, 20.069], [4.791, 7.441, 21.458], [10.076, 2.117, 18.027], [7.379, 9.192, 20.364], [2.126, 2.192, 20.356], [4.3, 5.167, 15.935], [5.937, 2.192, 21.885], [4.774, 2.464, 17.664], [7.164, 3.951, 16.443], [10.315, 9.167, 18.103], [4.79, 0.44, 21.457], [10.043, 3.941, 21.463], [0.966, 2.107, 16.635], [5.301, 0.172, 16.833], [1.012, 7.44, 20.07], [6.264, 7.443, 20.073], [3.601, 4.066, 17.713], [4.791, 3.941, 21.458], [5.938, 5.691, 21.885], [7.48, 8.853, 13.81], [6.227, 5.862, 16.62], [5.718, 6.811, 14.499], [7.378, 2.192, 20.363], [3.496, 2.189, 21.827], [3.498, 5.692, 21.828], [0.691, 5.69, 21.883], [10.043, 7.44, 21.462], [5.497, 7.728, 17.061], [9.071, 7.431, 17.71], [3.54, 7.437, 19.872], [2.356, 0.514, 16.285], [7.778, 9.121, 18.153], [8.788, 3.94, 19.88], [7.378, 5.692, 20.365], [5.937, 9.194, 21.884], [3.688, 0.63, 17.766], [1.712, 5.872, 14.639], [5.431, 6.279, 12.095], [6.636, 9.625, 12.252], [8.52, 10.131, 14.695], [6.462, 9.281, 16.784], [10.14, 3.757, 16.101], [10.412, 0.257, 16.098]]}, "structure_after_r2SCAN": {"cell_angstrom": [10.5, 10.5, 27.0], "elements": "O O O Si O O Si O O Si Si Si O O Si Si O Si O Si O Si Si Si O O Si O Si O O O Si Si O O Si O O Si O O Si O O O O O O O O O O Si O Si Si O O Si O O O O O O O O Si O O O O Hf Hf O O O O O O O O Hf Hf O O Hf O O O Hf O O O O Hf Hf O O O O Hf O Hf O O O Hf O Hf Hf O O O O O Hf Hf Hf O O O Hf Hf O O Hf O Hf O O O Hf O Hf O O O O Hf O Hf O Li Li Li Li O O", "tags": "011011110011110001000010000011011101011110111101000011001110011110001010212112212221211212111111112222111222212212111221122122111222221121122211111111", "positions_angstrom": [[9.99, 1.163, 5.312], [7.248, 1.12, 10.98], [4.99, 0.94, 12.603], [6.334, 0.602, 7.101], [10.27, 8.254, 9.246], [7.558, 7.069, 15.699], [6.503, 2.564, 10.806], [0.56, 9.55, 11.251], [8.33, 4.993, 7.804], [7.31, 4.896, 9.068], [0.1, 1.67, 9.163], [4.43, 8.517, 9.882], [8.298, 9.347, 10.603], [0.166, 2.805, 10.307], [10.016, 8.405, 7.692], [2.273, 7.023, 6.922], [2.165, 5.665, 6.024], [8.444, 6.124, 11.609], [5.89, 4.426, 8.388], [10.462, 2.546, 6.101], [2.137, 4.033, 8.093], [7.879, 7.685, 5.878], [2.903, 4.458, 11.998], [8.198, 4.75, 6.187], [9.816, 9.944, 7.191], [5.176, 10.099, 6.549], [4.969, 8.501, 6.771], [7.59, 0.715, 6.083], [5.016, 2.511, 13.127], [7.559, 6.042, 10.197], [8.616, 7.689, 7.316], [3.632, 3.152, 12.594], [0.204, 4.256, 11.022], [9.79, 8.656, 10.718], [2.608, 6.528, 8.447], [7.483, 3.48, 9.92], [9.007, 10.452, 5.866], [1.314, 4.199, 12.189], [3.185, 4.684, 10.4], [7.885, 0.21, 9.803], [2.817, 0.59, 11.234], [3.49, 7.952, 6.327], [6.995, 7.389, 14.158], [9.522, 7.342, 11.594], [9.252, 0.879, 9.417], [5.009, 2.094, 10.263], [8.546, 9.016, 5.114], [9.303, 4.747, 11.663], [6.987, 0.029, 8.466], [0.841, 7.789, 6.971], [8.214, 6.169, 5.344], [1.482, 3.083, 5.74], [4.889, 7.485, 10.95], [4.412, 0.79, 11.076], [6.249, 7.796, 6.033], [5.566, 3.624, 6.989], [2.189, 5.178, 9.229], [7.496, 6.355, 12.905], [1.294, 0.583, 9.212], [2.477, 4.132, 6.508], [10.492, 2.224, 7.683], [6.24, 3.223, 12.268], [5.081, 9.969, 10.428], [2.806, 8.926, 9.796], [3.486, 5.753, 12.73], [5.664, 2.043, 7.301], [4.088, 3.887, 6.361], [4.992, 8.235, 8.36], [1.855, 10.1, 10.37], [6.736, 4.058, 5.94], [0.705, 5.327, 9.892], [9.41, 3.754, 5.757], [3.092, 0.57, 19.753], [8.558, 0.448, 17.626], [1.68, 5.827, 20.238], [1.837, 2.347, 18.135], [2.471, 8.059, 15.867], [8.3, 2.328, 21.717], [8.302, 9.324, 21.718], [1.836, 5.92, 17.897], [0.564, 0.577, 19.952], [5.816, 4.078, 19.953], [0.243, 9.328, 21.764], [3.173, 6.615, 14.518], [9.596, 0.576, 21.344], [-0.269, 7.6, 16.159], [9.601, 5.724, 17.791], [1.681, 9.326, 20.238], [5.211, 2.582, 14.672], [8.301, 5.828, 21.72], [1.729, 3.876, 16.167], [8.382, 4.037, 17.59], [7.158, 2.225, 18.126], [7.371, 0.669, 16.003], [7.174, 5.965, 18.092], [4.474, 5.691, 18.129], [3.341, 7.464, 17.678], [5.95, 2.026, 16.426], [8.344, 7.571, 19.76], [3.05, 9.324, 21.711], [8.344, 0.572, 19.761], [0.242, 2.328, 21.765], [0.781, 9.324, 16.51], [2.202, 9.322, 18.08], [0.464, 5.552, 16.219], [5.816, 0.579, 19.952], [3.091, 4.074, 19.754], [0.563, 4.077, 19.95], [4.344, 7.577, 21.339], [9.639, 2.254, 17.879], [6.932, 9.328, 20.245], [1.679, 2.328, 20.237], [3.854, 5.369, 15.848], [5.49, 2.327, 21.766], [4.318, 2.599, 17.535], [6.753, 4.081, 16.359], [9.897, 9.308, 17.979], [4.343, 0.576, 21.338], [9.596, 4.076, 21.344], [0.529, 2.251, 16.49], [4.852, 0.291, 16.754], [0.566, 7.576, 19.951], [5.817, 7.578, 19.954], [3.158, 4.205, 17.603], [4.344, 4.076, 21.338], [5.491, 5.826, 21.766], [7.235, 8.898, 13.72], [5.816, 5.972, 16.525], [5.446, 6.858, 14.34], [6.931, 2.328, 20.244], [3.049, 2.325, 21.708], [3.051, 5.828, 21.709], [0.244, 5.826, 21.764], [9.596, 7.576, 21.343], [5.071, 7.847, 16.909], [8.659, 7.559, 17.605], [3.093, 7.572, 19.753], [1.919, 0.656, 16.156], [7.347, 9.245, 18.035], [8.341, 4.075, 19.761], [6.931, 5.828, 20.246], [5.49, 9.329, 21.765], [3.229, 0.768, 17.65], [1.351, 6.028, 14.508], [5.249, 6.328, 12.235], [6.42, 9.526, 12.129], [8.194, 10.274, 14.623], [6.031, 9.414, 16.652], [9.714, 3.918, 15.968], [9.965, 0.383, 15.96]]}, "run_times": ["melt and quench of 2 cells with the learned potential PET-MAD, 64 runs (150 atoms): 2,123 to 4,184 s each on 4 vCPUs (AMD EPYC, Intel Xeon).", "r²SCAN relaxation, 127 runs (150 atoms): 63 to 584 s each on 16 vCPUs (AMD EPYC, Intel Xeon).", "HSE06 single point, 4 runs (150 atoms): 293 to 664 s each on 16 vCPUs (AMD EPYC)."]}